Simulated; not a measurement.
{"formula": "MnIrSn", "space_group": "F-43m", "property": "relaxed structure and ground state", "method": {"name": "r²SCAN+D4", "program": "dft", "in_general": "The crystal is relaxed with density functional theory in a plane-wave PAW code, using r²SCAN+D4, with spin. That is r²SCAN, a meta-GGA functional, with the D4 correction for dispersion forces. DFT starts from a learned potential's guess (PET-MAD or PET-OMat) where that lies near the starting structure, and from the starting structure too where the guess goes far. A few collinear magnetic orders are tried wherever a moment survives, and the relaxation keeps the starting symmetry unless such an order lowers it. All this is at 0 K, for perfectly ordered crystals, without zero-point energy, spin–orbit coupling or a Hubbard U. D4 adds an attraction between pairs of atoms, whose strength goes by their elements, their numbers of neighbours and their estimated charges, and a term for triples. For many elements the pairs' strength can change abruptly with the number of neighbours, which put steps of up to 40 meV per atom in the energies of their measured crystals as we scaled the cells. Such steps turned up with Be, Na, Mg, K, Ca, Cr, Mn, Fe, Co, Ni, Rb, Sr, Tc, Ru, Pd, In, Sn, Cs, Ba, Eu, Re, Os, Tl and Pb, though seldom with some of them. Smaller ones, of up to about 7 meV per atom, also turned up with some of the other elements, most often Mo and W.", "caveats": ["Grey tin, the reference for Sn, really lies about 0.02 eV per atom below white tin, the metal (Mehl et al., arXiv:2010.07168), and r²SCAN makes that 0.13. So a metal's formation energy can be about 0.1 eV too high for each Sn atom, as our fit to measured intermetallics also finds, with a wide scatter. That changes its energy above competing phases only as far as elemental Sn is one of those competing phases.", "In our tests, without D4, r²SCAN made most magnetic metals' net moments too large, a few by over half. A weak moment can be several times too large, and even a large one may not be real."]}, "notes": ["Grey tin, the reference for Sn, really lies about 0.02 eV per atom below white tin, the metal (Mehl et al., arXiv:2010.07168), and r²SCAN makes that 0.13. So a metal's formation energy can be about 0.1 eV too high for each Sn atom, as our fit to measured intermetallics also finds, with a wide scatter. That changes its energy above competing phases only as far as elemental Sn is one of those competing phases.", "In our tests, without D4, r²SCAN made most magnetic metals' net moments too large, a few by over half. A weak moment can be several times too large, and even a large one may not be real.", "The dispersion term of r²SCAN+D4 can change abruptly with an atom's number of neighbours. As we scaled measured crystals' cells, this put steps of up to 36 meV per atom in the energies of some with Mn, and of up to 7 meV per atom in the energies of some with Sn. We didn't check this crystal or its elements' references for such a step. One could make its cell and energy wrong."], "caution": "Some of these results are doubtful; see the notes after them.", "values": {"volume_Å3_per_atom": 19.09, "density_g_per_cm3": 10.61, "formation_energy_eV_per_atom": -0.324, "band_gap_eV": 0.0, "magnetic_order": "antiferromagnetic", "net_spin_moment_μB_per_formula_unit": 0.0, "largest_atomic_spin_moment_μB": 3.89}, "structure": {"cell": {"a": 6.118}, "sites": [["Mn", "4a", 0, 0, 0], ["Ir", "4c", 0.25, 0.25, 0.25], ["Sn", "4b", 0.5, 0.5, 0.5]], "relaxed_in": "r²SCAN+D4", "starting_structure": "a calculated one from the Open Quantum Materials Database", "before_relaxation": {"space_group": "F-43m", "cell": {"a": 6.149}, "sites": [["Mn", "4a", 0, 0, 0], ["Ir", "4c", 0.25, 0.25, 0.25], ["Sn", "4b", 0.5, 0.5, 0.5]]}}, "notes_on_the_results": {"notes": ["Relaxed MnIrSn: space group F-43m, 3 atoms in the primitive cell, 19.09 Å³ per atom, 10.61 g/cm³", "Neighbours: Mn has 4 Ir at 2.65 Å and 6 Sn at 3.06 Å. Ir has 4 Mn at 2.65 Å and 4 Sn at 2.65 Å. Sn has 4 Ir at 2.65 Å and 6 Mn at 3.06 Å.", "Formation energy: −0.324 eV per atom, from antiferromagnetic δ-Mn (space group Im-3m, not its usual form), fcc Ir (space group Fm-3m) and grey Sn (space group Fd-3m).", "Magnetism: antiferromagnetic, with no net moment. Spins are opposed in half of the Mn–Mn pairs at 4.33 Å and in all at 6.12 Å. The spins form alternating (111) layers, 3.5 Å apart. The moments within atomic spheres, whose radii are about 0.4 of each atom's shortest bond and so grow with it, are Mn ±3.89, Ir ±0.05 μB.", "This is the lowest state found from six collinear starts. On the structure relaxed from parallel spins, rougher runs with fewer k-points give the states these energies in meV per Mn, by the share of Mn–Mn pairs that are opposed: this order (half at 4.34 Å and all at 6.13 Å), −173; 2/3 at 4.34 Å and 1/3 at 6.13 Å, −163; 2/3 at 4.34 Å and none at 6.13 Å, −162; 7/12 at 4.34 Å and half at 6.13 Å, −144; parallel, 0. With each relaxed and with the full k-points, this state lies 179 meV per Mn below parallel spins. The list leaves out further states, from −96 up.", "This order shifts atoms by up to 0.04 Å, which is averaged out in the structure above.", "Band gap (r²SCAN+D4): none, so it is a metal. The density of states at the Fermi level, averaged over about 0.1 eV, is 0.42 per eV per atom."]}, "run_times": {"this_calculation": ["The learned potential PET-OMat, first guess at the structure, which DFT may not use (3 atoms): 10 s on 4 vCPUs (AMD EPYC).", "r²SCAN+D4 single point, 9 runs (spin-polarised): from 3 s (3 atoms, 6×6×6 k-mesh) to 62 s (12 atoms, 128 k-points, light settings) on 4 vCPUs (AMD EPYC), summing to 3.2 min.", "r²SCAN+D4 single point (12 atoms, 128 k-points, spin-polarised, light settings): 11 s on 16 vCPUs (AMD EPYC).", "r²SCAN+D4 relaxation (3 atoms, 9×9×9 k-mesh, spin-polarised, 4 steps): 6 s on 4 vCPUs (AMD EPYC).", "r²SCAN+D4 relaxation, 2 runs (spin-polarised): 12 s (6 atoms, 392 k-points, 5 steps) and 16 s (3 atoms, 15×15×15 k-mesh, 4 steps) on 16 vCPUs (Intel Xeon).", "r²SCAN+D4 single point with band energies (6 atoms, 864 k-points, bands at 213 k-points, spin-polarised): 35 s on 16 vCPUs (Intel Xeon).", "Together these used 33 vCPU-minutes."]}}